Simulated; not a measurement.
{"series": "Si on Zn's site in different crystals", "what_changes": "the host, in order of its band gap", "about": "These values are gathered from the members' own records, and the series may have further members that aren't given here. A pair of members is compared in the methods that have both. The methods disagree on it if two put it in opposite orders, each by more than any stated margin, and it's otherwise too close to tell if one is within that margin. Signs are counted likewise. A percentage is null where the mean size is within the margin. Agreement between methods doesn't show that they're right.", "quantities": [{"quantity": "the donor level, at which it stops being positive, in eV below the conduction-band bottom", "methods_and_checks": ["Each member is one guest atom in a supercell at one k-point, corrected for the cell's size, and usually by a larger cell in r²SCAN, which in narrow gaps has four. With VASP its structures were searched for in PBEsol and relaxed in r²SCAN, with rVV10 where that is named. The hybrids HSE06 and DD-RSH-CAM, in our DFT code, start mainly from those and from each other's, and r²SCAN's levels are set against HSE06's band edges, so the three aren't independent. Spin–orbit coupling is left out. Where an element has several sites, members may be on different ones. A value that isn't settled is left out, and the members' own records have further doubts. On 104 measured levels r²SCAN was 14% of the gap off on average, which passed our mark. It missed on 3d metals on a site and in Ge. On 105 measured levels HSE06 was 13% of the gap off on average, which passed our mark. It missed on 3d metals on a site, on interstitials and in Ge. On 98 measured levels DD-RSH-CAM was 16% of the gap off on average, which passed our mark. It missed on 3d metals on a site, on interstitials, in Ge, on single acceptors, on interstitial hydrogen and on 3d metals. The tests of the method as it's run here weren't blind: the calculation, and our rules for which values count, were refined after results on those cases had been seen, though nothing was fitted to them. In earlier blind tests against measurement, all three passed our mark on hydrogen and missed it on single donors, and r²SCAN passed it on 3d metals and missed it on single acceptors. A level in the gap is never negative, so the tally of signs says nothing here."], "members": [{"member": "ZnO (P6_3mc)", "note": "A hydrogen-like model gives it in each method.", "r²SCAN": 0.03, "HSE06": 0.03, "DD-RSH-CAM": 0.03}, {"member": "ZnInGaO4 (R3m)", "note": "A hydrogen-like model gives it in each method.", "r²SCAN": 0.03, "HSE06": 0.03, "DD-RSH-CAM": 0.03}, {"member": "ZnTe (F-43m)", "r²SCAN+rVV10": 1.26, "HSE06": 1.27, "DD-RSH-CAM": 1.61}, {"member": "ZnSe (F-43m)", "note": "It is (+2/0) in HSE06 and DD-RSH-CAM.", "r²SCAN": 0.63, "HSE06": 0.61, "DD-RSH-CAM": 0.91}, {"member": "MgZn7Se8 (F-43m)", "note": "It is (+2/0) in HSE06 and DD-RSH-CAM. It isn't settled in r²SCAN.", "HSE06": 0.7, "DD-RSH-CAM": 1.03}, {"member": "Zn2SnO4 (P4_122)", "note": "A hydrogen-like model gives it in each method.", "r²SCAN": 0.03, "HSE06": 0.03, "DD-RSH-CAM": 0.03}, {"member": "MgZn3Se4 (P-43m)", "note": "It is (+2/0) in HSE06 and DD-RSH-CAM. It isn't settled in r²SCAN.", "HSE06": 0.78, "DD-RSH-CAM": 1.11}, {"member": "Zn4SeS3 (P-43m)", "note": "It is (+2/0) in each method.", "r²SCAN": 0.96, "HSE06": 0.89, "DD-RSH-CAM": 1.12}, {"member": "MgZnSe2 (P-4m2)", "note": "It is (+2/0) in each method.", "r²SCAN+rVV10": 1.08, "HSE06": 1.0, "DD-RSH-CAM": 1.34}, {"member": "MgZnO2 (Pmc2_1)", "note": "None is counted, though there may be one, in r²SCAN. It isn't settled in HSE06 and DD-RSH-CAM."}, {"member": "ZnS (F-43m)", "note": "It is (+2/0) in each method.", "r²SCAN": 1.05, "HSE06": 0.98, "DD-RSH-CAM": 1.22}], "agreement": {"margin": 0.05, "all methods": {"on_each_member's_sign": {"agree": 7, "disagree": 0, "too_close_to_tell": 3}, "on_each_pair's_order": {"agree": 40, "disagree": 0, "too_close_to_tell": 5}}, "DD-RSH-CAM against HSE06": {"on_each_member's_sign": {"agree": 7, "disagree": 0, "too_close_to_tell": 3}, "on_each_pair's_order": {"agree": 40, "disagree": 0, "too_close_to_tell": 5}, "mean_difference": 0.211, "mean_absolute_difference_as_percent_of_the_mean_size": 33.4, "mean_absolute_difference_in_changes_between_members_as_percent_of_their_mean_size": 31.5}, "r²SCAN against HSE06": {"on_each_member's_sign": {"agree": 3, "disagree": 0, "too_close_to_tell": 3}, "on_each_pair's_order": {"agree": 12, "disagree": 0, "too_close_to_tell": 3}, "mean_difference": 0.0267, "mean_absolute_difference_as_percent_of_the_mean_size": 6.2, "mean_absolute_difference_in_changes_between_members_as_percent_of_their_mean_size": 7.3}, "r²SCAN+rVV10 against HSE06": {"on_each_member's_sign": {"agree": 2, "disagree": 0}, "on_each_pair's_order": {"agree": 1, "disagree": 0}, "mean_difference": 0.035, "mean_absolute_difference_as_percent_of_the_mean_size": 4.0, "mean_absolute_difference_in_changes_between_members_as_percent_of_their_mean_size": 33.3}}}, {"quantity": "the acceptor level, at which it turns negative, in eV above the valence-band top", "methods_and_checks": ["Each member is one guest atom in a supercell at one k-point, corrected for the cell's size, and usually by a larger cell in r²SCAN, which in narrow gaps has four. With VASP its structures were searched for in PBEsol and relaxed in r²SCAN, with rVV10 where that is named. The hybrids HSE06 and DD-RSH-CAM, in our DFT code, start mainly from those and from each other's, and r²SCAN's levels are set against HSE06's band edges, so the three aren't independent. Spin–orbit coupling is left out. Where an element has several sites, members may be on different ones. A value that isn't settled is left out, and the members' own records have further doubts. On 104 measured levels r²SCAN was 14% of the gap off on average, which passed our mark. It missed on 3d metals on a site and in Ge. On 105 measured levels HSE06 was 13% of the gap off on average, which passed our mark. It missed on 3d metals on a site, on interstitials and in Ge. On 98 measured levels DD-RSH-CAM was 16% of the gap off on average, which passed our mark. It missed on 3d metals on a site, on interstitials, in Ge, on single acceptors, on interstitial hydrogen and on 3d metals. The tests of the method as it's run here weren't blind: the calculation, and our rules for which values count, were refined after results on those cases had been seen, though nothing was fitted to them. In earlier blind tests against measurement, all three passed our mark on hydrogen and missed it on single donors, and r²SCAN passed it on 3d metals and missed it on single acceptors. A level in the gap is never negative, so the tally of signs says nothing here."], "members": [{"member": "ZnO (P6_3mc)", "note": "None is counted, though there may be one, in each method."}, {"member": "ZnInGaO4 (R3m)", "note": "None is counted, though there may be one, in each method."}, {"member": "ZnTe (F-43m)", "note": "It is (0/−2) in each method.", "r²SCAN+rVV10": 2.21, "HSE06": 2.3, "DD-RSH-CAM": 2.54}, {"member": "ZnSe (F-43m)", "note": "None is counted, though there may be one, in each method."}, {"member": "MgZn7Se8 (F-43m)", "note": "None is counted, though there may be one, in HSE06 and DD-RSH-CAM. It isn't settled in r²SCAN."}, {"member": "Zn2SnO4 (P4_122)", "note": "None is counted, though there may be one, in each method."}, {"member": "MgZn3Se4 (P-43m)", "note": "None is counted, though there may be one, in HSE06 and DD-RSH-CAM. It isn't settled in r²SCAN."}, {"member": "Zn4SeS3 (P-43m)", "note": "None was found in HSE06. None is counted, though there may be one, in r²SCAN.", "DD-RSH-CAM": 3.68}, {"member": "MgZnSe2 (P-4m2)", "note": "None was found in DD-RSH-CAM. None is counted, though there may be one, in r²SCAN+rVV10 and HSE06."}, {"member": "MgZnO2 (Pmc2_1)", "note": "None is counted, though there may be one, in r²SCAN. It isn't settled in HSE06 and DD-RSH-CAM."}, {"member": "ZnS (F-43m)", "note": "None was found in HSE06. None is counted, though there may be one, in r²SCAN.", "DD-RSH-CAM": 4.06}]}, {"quantity": "formation energy from the elements at 0 K, with the Fermi level in mid-gap, in eV", "methods_and_checks": ["The guest comes from its element at 0 K, and any atom that it replaces returns to its own, so no compound limits their chemical potentials. The Fermi level is in the middle of HSE06's gap, and each method has its own lowest charge there. The elements have r²SCAN's structures and magnetic orders in each method, but for weak moments and moves worth under 0.05 eV, and any change that r²SCAN found in a larger supercell is added in each. Unless it's noted otherwise, the r²SCAN and rev-vdW-DF2 values are VASP's, shifted by our DFT code's difference from it on single points in r²SCAN. The HSE06 value comes from the same code and supercells as its levels, with no dispersion forces. The rev-vdW-DF2 value comes from single points in VASP on r²SCAN's structures and spins, at each charge within 0.5 eV of the lowest in r²SCAN. HSE06's and rev-vdW-DF2's formation energies haven't been checked against measurements."], "members": [{"member": "ZnO (P6_3mc)", "r²SCAN": -4.35, "HSE06": -4.48, "rev-vdW-DF2": -4.33}, {"member": "ZnInGaO4 (R3m)", "r²SCAN": -5.12, "HSE06": -5.21, "rev-vdW-DF2": -5.06}, {"member": "ZnTe (F-43m)", "r²SCAN+rVV10": 2.78, "HSE06": 2.92, "rev-vdW-DF2": 2.36}, {"member": "ZnSe (F-43m)", "r²SCAN": 2.2, "HSE06": 2.14, "rev-vdW-DF2": 1.93}, {"member": "MgZn7Se8 (F-43m)", "HSE06": 2.1}, {"member": "Zn2SnO4 (P4_122)", "r²SCAN": -4.22, "HSE06": -4.17, "rev-vdW-DF2": -4.25}, {"member": "MgZn3Se4 (P-43m)", "HSE06": 2.04}, {"member": "Zn4SeS3 (P-43m)", "r²SCAN": 2.1, "HSE06": 2.03, "rev-vdW-DF2": 1.89}, {"member": "MgZnSe2 (P-4m2)", "r²SCAN+rVV10": 2.1, "HSE06": 2.09, "rev-vdW-DF2": 1.88}, {"member": "MgZnO2 (Pmc2_1)", "r²SCAN": -3.92, "HSE06": -4.0, "rev-vdW-DF2": -3.87}, {"member": "ZnS (F-43m)", "r²SCAN": 2.18, "HSE06": 2.1, "rev-vdW-DF2": 2.0}], "agreement": {"margin": 0.1, "all methods": {"on_each_member's_sign": {"agree": 9, "disagree": 0}, "on_each_pair's_order": {"agree": 29, "disagree": 0, "too_close_to_tell": 7}}, "rev-vdW-DF2 against HSE06": {"on_each_member's_sign": {"agree": 9, "disagree": 0}, "on_each_pair's_order": {"agree": 29, "disagree": 0, "too_close_to_tell": 7}, "mean_difference": -0.0967, "mean_absolute_difference_as_percent_of_the_mean_size": 5.9, "mean_absolute_difference_in_changes_between_members_as_percent_of_their_mean_size": 6.6}, "r²SCAN against HSE06": {"on_each_member's_sign": {"agree": 7, "disagree": 0}, "on_each_pair's_order": {"agree": 18, "disagree": 0, "too_close_to_tell": 3}, "mean_difference": 0.0657, "mean_absolute_difference_as_percent_of_the_mean_size": 2.3, "mean_absolute_difference_in_changes_between_members_as_percent_of_their_mean_size": 1.5}, "r²SCAN+rVV10 against HSE06": {"on_each_member's_sign": {"agree": 2, "disagree": 0}, "on_each_pair's_order": {"agree": 1, "disagree": 0}, "mean_difference": -0.065, "mean_absolute_difference_as_percent_of_the_mean_size": 3.0, "mean_absolute_difference_in_changes_between_members_as_percent_of_their_mean_size": 18.1}}}]}